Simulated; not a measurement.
{"formula": "ZrNi3As2", "space_group": "C2/m", "property": "Bader charges", "method": {"name": "r²SCAN, with Bader's analysis of the density", "program": "our DFT code", "known_error": "In our tests on over 100 crystals, our DFT code's and VASP's mean charges of an element differed by 0.01 e in the median, and by about 0.3 e at most, in perchlorates, where our DFT code's match a calculation with all the electrons."}, "notes": ["Sites are numbered by element in the order of the structure's list, and are given only where an element's atoms differ by 0.05 e or more.", "A Bader charge is not an oxidation state: in a salt it's usually smaller, and in an alloy it also counts how the atoms share the space.", "Our own script averages the atoms' charges, and gives any maximum of the density on a bond between two like atoms of a non-metal or metalloid to those atoms.", "Electrons between the atoms, as in an electride, count as an atom's unless the density has a maximum there."], "structure": {"cell": {"a": 15.099, "b": 3.726, "c": 9.222, "beta": 105.67}, "sites": [["Zr", "2a", 0, 0, 0], ["Zr", "4i", 0.1527, 0, 0.6992], ["Ni", "2d", 0, 0.5, 0.5], ["Ni", "4i", 0.0392, 0, 0.3403], ["Ni", "4i", 0.2139, 0, 0.389], ["Ni", "4i", 0.3214, 0, 0.0303], ["Ni", "4i", 0.3768, 0, 0.7942], ["As", "4i", 0.197, 0, 0.1331], ["As", "4i", 0.3585, 0, 0.5374], ["As", "4i", 0.4621, 0, 0.2074]], "relaxed_in": "r²SCAN", "starting_structure": "a calculated one from the Alexandria database"}, "values": {"mean_charges_e": {"Zr": 1.67, "Ni": -0.08, "As": -0.71}, "charges_of_unlike_sites_e": {"As1": -0.65, "As2": -0.59, "As3": -0.89}, "mean_basin_volumes_Å3": {"Zr": 14.2, "Ni": 11.7, "As": 17.0}}, "ground_state": {"method": "r²SCAN", "program": "our DFT code", "energy_above_hull_meV_per_atom": 28, "magnetic_order": "none"}, "run_times": {"this_property": ["Our DFT code, r²SCAN single point with Bader charges (18 atoms, 432 k-points): 69 s on 16 vCPUs (Intel Xeon)."]}}